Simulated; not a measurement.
{"formula": "La2MnPt3Ge4", "space_group": "P-4m2", "property": "electric field gradients and quadrupole couplings", "method": {"name": "r²SCAN", "program": "dft", "known_error": "In our tests on 74 crystals, none a known magnet or with a U, 83 quadrupole couplings lay typically 10% from the measured ones, but small ones can be far off, and in four salts with nearly degenerate d orbitals Fe's Mössbauer splittings were mostly 1.6 to 3 times too large."}, "notes": ["Spin–orbit coupling is left out, which can move the gradients at and beside Pt. In our tests it moved some heavy elements' by next to nothing, and Bi's in Bi₂Se₃ by over half.", "The gradients are those of the magnetic state, whose order, uneven filling of the orbitals or slight distortion can give a site a gradient or an asymmetry that the structure's symmetry forbids.", "The remaining notes are on the crystal's structure and ground state.", "A non-collinear magnetic order, of which none was calculated, may be lower.", "r²SCAN can give a metal moments that are too large, or that the real one lacks, and can choose the wrong order."], "caution": "Some of these results are doubtful; see the notes after them.", "values": {"sites": null}, "structure": {"cell": {"a": 4.342, "c": 10.373}, "sites": [["La", "2g", 0, 0.5, 0.2552], ["Mn", "1a", 0, 0, 0], ["Pt", "1b", 0.5, 0.5, 0], ["Pt", "2g", 0, 0.5, 0.6213], ["Ge", "1c", 0.5, 0.5, 0.5], ["Ge", "1d", 0, 0, 0.5], ["Ge", "2g", 0, 0.5, 0.8646]], "relaxed_in": "r²SCAN", "starting_structure": "a calculated one from the Alexandria database"}, "ground_state": {"method": "r²SCAN", "program": "dft", "energy_above_hull_meV_per_atom": 0, "magnetic_order": "antiferromagnetic"}, "notes_on_the_results": {"notes": ["The gradients are for atoms at rest. Vzz is the tensor's principal value of largest size, in 10²¹ V/m², and η its asymmetry. A site's number counts its element's sites in the structure's order. None is given as a value, since a gradient at Pt didn't settle.", "The gradient at Pt1 didn't settle, since its Vzz of about −0.95 changes by 0.28 on a coarser mesh of k-points.", "At Pt2, Vzz = −4.08 along c (towards a neighbouring Ge) and η = 0.03. A coarser mesh of k-points changes it by 6%.", "By Löwdin's projections, Pt2's d orbitals hold 8.93 electrons, and dxy + dx²−y² − (dxz + dyz)/2 − dz² is −0.07, with z along the axis of Vzz. These counts move charge from anions to cations, so they compare only between sites with like neighbours, and to about 0.03 electron. A positive imbalance makes Vzz more positive, but uneven p orbitals, which aren't counted, often outweigh it.", "Vzz at other sites: La +4.21, Mn −0.48, Ge1 −7.39, Ge2 −7.84, Ge3 −4.50.", "At another element's site that isn't called unsure, a coarser mesh of k-points may change the gradient by up to a quarter, or by 0.04 × 10²¹ V/m² where it is small."]}, "run_times": {"this_property": ["r²SCAN single point with electric field gradients, 2 runs (20 atoms, spin-polarised, 800 eV cutoff): 2.0 min (256 k-points) and 3.5 min (484 k-points) on 16 vCPUs (AMD EPYC).", "r²SCAN single point (20 atoms, 256 k-points, spin-polarised): 64 s on 16 vCPUs (AMD EPYC).", "Together these used 1.8 vCPU-hours."]}}